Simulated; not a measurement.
{"formula": "GdZnIn", "space_group": "P6_3/mmc", "property": "relaxed structure and formation energy", "method": {"name": "r²SCAN", "program": "dft", "known_error": "On alloys and other crystals with few anions or none in our tests, it missed measured formation enthalpies by 0.05 eV per atom and volumes by 1.5% on average. Its competing phases and elements may have used one too. Put on one zero, their energies agreed within 0.13 meV per atom in nine of ten, but about one magnetic run in fifty ended in another state."}, "notes": ["A learned potential took the relaxation's first steps, and DFT finished it. No distortion of lower symmetry was looked for, except any that an order of spins or orbitals brings, so the crystal may be unstable against one.", "The hull is built from a list of measured and predicted phases of these elements, in the same method. Most of those were relaxed by a learned potential and then loosely by DFT, which in a few left the potential's cell as it was.", "The states at the Fermi level are averaged over about 0.1 eV.", "A real form can lie above another if it is made at high pressure or temperature. DFT can also misrank two forms, as r²SCAN puts rutile above anatase, and hcp Co above bcc.", "r²SCAN can choose the wrong magnetic order in a metal."], "structure": {"cell": {"a": 4.678, "c": 7.257}, "sites": [["Gd", "2a", 0, 0, 0], ["Zn", "2c", "1/3", "2/3", 0.25], ["In", "2d", "1/3", "2/3", 0.75]], "relaxed_in": "r²SCAN", "before_relaxation": {"source": "a calculated one from the Materials Project", "space_group": "P6_3/mmc", "cell": {"a": 4.693, "c": 7.209}, "sites": [["Gd", "2a", 0, 0, 0], ["Zn", "2c", "1/3", "2/3", 0.25], ["In", "2d", "1/3", "2/3", 0.75]]}}, "values": {"formation_energy_eV_per_atom": -0.526, "energy_above_hull_meV_per_atom": 30, "cohesive_energy_eV_per_atom": 3.16, "band_gap_eV": 0.0, "states_at_fermi_level_per_eV_per_atom": 0.43, "unenhanced_sommerfeld_coefficient_mJ_per_K2_per_mol_of_atoms": 1.0, "density_g_per_cm3": 8.15, "volume_Å3_per_atom": 22.92, "magnetic_order": "ferromagnetic", "kind_of_order_is_decided_in_this_method": true, "net_moment_μB_per_formula_unit": 7.54, "dimensions_of_bonding": 3, "is_polar": false, "nearest_neighbours_Å": {"Zn–In": 2.7, "Gd–Zn": 3.25}, "neighbours": {"Gd": "6 Zn at 3.25 Å, 6 In at 3.25 Å and 2 Gd at 3.63 Å", "Zn": "3 In at 2.70 Å and 6 Gd at 3.25 Å", "In": "3 Zn at 2.70 Å and 6 Gd at 3.25 Å"}, "lowest_mixture_of_other_formulas": [{"formula": "Gd3In5", "space_group": "Cmcm", "share_of_atoms": 0.485, "formation_energy_eV_per_atom": -0.593, "structure_is_by_analogy": true}, {"formula": "GdZn3", "space_group": "Cmcm", "share_of_atoms": 0.364, "formation_energy_eV_per_atom": -0.371, "structure_is_by_analogy": true}, {"formula": "Gd2Zn2In", "space_group": "Cmmm", "share_of_atoms": 0.151, "formation_energy_eV_per_atom": -0.493, "structure_is_by_analogy": true}], "energy_above_that_mixture_meV_per_atom": -29}, "notes_on_the_results": {"notes": ["The formation energy is relative to ferromagnetic hcp Gd, hcp Zn and tetragonal In.", "The crystal lies 30 meV per atom above another structure of this formula, one from OQMD in space group P6_3mc. That structure has a formation energy of −0.556 eV per atom and 23.0 Å³ per atom, and is listed with 6 atoms in its primitive cell. On its own mesh of k-points, that structure's gap is zero in r²SCAN.", "The relaxed crystal is itself among the listed phases, one from the Materials Project, and the Materials Project or the COD lists a sample in its space group."]}, "run_times": {"relaxation_and_ground_state": ["r²SCAN single point, 8 runs (spin-polarised): from 9 s (6 atoms, 100 k-points) to 26 s (12 atoms, 243 k-points, light settings) on 4 vCPUs (AMD EPYC), summing to 2.0 min.", "r²SCAN single point, 6 runs (spin-polarised): from 14 s (12 atoms, 300 k-points, light settings) to 52 s (24 atoms, 252 k-points) on 16 vCPUs (AMD EPYC), summing to 2.5 min.", "r²SCAN relaxation, 5 runs (spin-polarised): from 7 s (6 atoms, 320 k-points, 4 steps) to 85 s (24 atoms, 252 k-points, 5 steps) on 16 vCPUs (AMD EPYC), summing to 2.7 min.", "r²SCAN relaxation, 2 runs (6 atoms, spin-polarised): 38 s (756 k-points, 3 steps) and 63 s (320 k-points, 7 steps) on 16 vCPUs (AMD EPYC).", "r²SCAN single point (6 atoms, 756 k-points, spin-polarised): 78 s on 4 vCPUs (AMD EPYC).", "r²SCAN single point with band energies (6 atoms, 1,008 k-points, bands at 138 k-points, spin-polarised): 17 s on 16 vCPUs (AMD EPYC).", "Together these used 2.1 vCPU-hours."]}}